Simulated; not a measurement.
{"what": "The passage of one Co atom through monolayer 1T-TiS₂ with one S vacancy in the upper face.", "series": ["Metals through monolayer 1T-TiS₂ with one S vacancy in the upper face (the metal changes)", "Co through openings in monolayer 1T-TiS₂ (the opening changes)", "Co through sheets with one chalcogen vacancy in the upper face (the sheet changes)"], "method": "Plane-wave PAW DFT in our DFT code, with a smooth cutoff about 510 eV, Gaussian smearing of 0.05 eV, a dipole correction and a search for lower electronic states at each minimum and top. Structures, and every value that names no other method, are from r²SCAN+rVV10 on a shifted 2×2 k-mesh, at its own lattice constant. The values of HSE06+rVV10, rev-vdW-DF2, RPBE are single points at those structures, and not their own minima or saddles. HSE06's rVV10 has our DFT code's own fitted damping. RPBE has no dispersion. Each value under energies includes the change that r²SCAN+rVV10 gave on a shifted 4×4 k-mesh. The periodic cell is neutral, with one guest, and the sheet free-standing, with no substrate, metal film or field. Energies are static, with no zero-point or thermal terms, and with collinear spin and no spin–orbit coupling.", "search": "The learned potential PET-MAD-S 1.6 proposed the structures: it dropped the atom on up to ten spots of each face (or of one, where they're alike) and put it at 16 random places in the sheet, all within 2.6 Å of the defect's middle, and relaxed 12 ways through, of which 3 had their minima relaxed in DFT. The minima and tops given here were then relaxed in r²SCAN+rVV10, with every atom free and the cell fixed, the tops by a climbing elastic band. The atom was also dropped into the widest channel in r²SCAN+rVV10 itself. The path is the lowest over all those hops, which may be joined through copies by symmetry. Hops that looked far lower than the highest weren't climbed. No path was tried on which the atom stays behind in place of one of the sheet's, so a lower route may exist.", "lab_check": "The barriers are unchecked, as we found no measured one for a metal's passage through a known opening. Against related measurements, mostly on supported sheets or bulk crystals, r²SCAN+rVV10 missed two of our marks. Taking a top under the free atom's energy plus 0.3 eV as passable, it gave 4 of 5 reported outcomes (3 of them inferred with DFT's help), but not the only one that was blocked, Au at bilayer silica. For K on graphene it gave a binding 46% (0.46 eV) stronger, and a height just over 7% lower, than those on graphite, against marks of 25% and 7%. It met our marks on 6 bond lengths in graphene's holes (1.2% off on average; 4 are EXAFS fits of N-doped carbon powders) and on adatoms' sites and magnetism (5 of 6 right, but not Co's site).", "known_errors": "The search can miss a lower path or minimum. A second one, with other random starts and twice the effort, moved 5 of 58 random cases' barriers by over 0.1 eV: one down by 0.4 eV (53%), and four up by 8 to 14%. Another learned potential led DFT to a barrier over 0.1 eV lower in 2 of 27 (by 4 to 5%), and to such a deeper minimum in 1 of 28 (by 7% of its binding). Cells about twice as large moved 10 barriers by 0.05 eV on average (1.5% of their mean, but 45% of the smallest), and their binding energies by up to 7%, though the cases that depend most on the k-mesh weren't among them. In 4 cases VASP, on the same structures, differed by up to 0.02 eV in the barrier (at most 8%) and up to 0.13 eV in the binding energy (29% of that one).", "definitions": "A minimum counts if the guest has pulled none of the sheet's atoms from its place and lies within 3.4 Å of the defect's axis, or else only where no other was found. A landing is the lowest such one that an atom dropped from that side relaxed into, which can lie within the sheet, or at which the proposed paths stopped at over 1.9 Å from the middle on that side, if the way from there has the same top. A barrier is the path's top over that landing, so it leaves out the energy to get away again afterwards. The binding energy is the free atom's and the empty sheet's, less that of the deepest minimum that counts, which needn't lie on the path. A height is over the sheet's middle plane, as that lies about the atom. The solid metal is hcp Co.", "empty_sheet": {"cell": "Ti16S31", "unstrained_lattice_constant_A": 3.411, "faces_are_alike": false, "widest_straight_channel_radius_to_the_nuclei_A": 1.9, "cell_moment_muB": {"r²SCAN+rVV10": 1.98, "HSE06+rVV10": 2.0, "rev-vdW-DF2": 1.12, "RPBE": 1.4}, "work_function_of_the_upper_face_eV": 5.68, "about": "This is the lowest form that was found from starts near the plain cut. One whose atoms have hopped to other sites could be lower.", "largest_move_as_the_opening_relaxed_A": 0.4}, "free_atom_moment_muB": {"r²SCAN+rVV10": 3.0, "HSE06+rVV10": 3.0, "rev-vdW-DF2": 3.0, "RPBE": 3.0}, "energies": {"barrier_from_above_eV": {"r²SCAN+rVV10": 1.19, "HSE06+rVV10": 0.52, "rev-vdW-DF2": 1.72, "RPBE": 1.54}, "barrier_from_below_eV": {"r²SCAN+rVV10": 1.6, "HSE06+rVV10": 1.02, "rev-vdW-DF2": 1.98, "RPBE": 1.96}, "binding_energy_eV": {"r²SCAN+rVV10": 4.17, "HSE06+rVV10": 2.54, "rev-vdW-DF2": 4.84, "RPBE": 3.91}, "top_over_the_free_atom_eV": {"r²SCAN+rVV10": -2.5, "HSE06+rVV10": -2.11, "rev-vdW-DF2": -2.56, "RPBE": -1.79}, "top_over_the_deepest_minimum_eV": {"r²SCAN+rVV10": 1.67, "HSE06+rVV10": 0.44, "rev-vdW-DF2": 2.28, "RPBE": 2.12}, "deepest_minimum_over_the_solid_metal_eV": {"r²SCAN+rVV10": 0.72}, "top_over_the_solid_metal_eV": {"r²SCAN+rVV10": 2.39}, "deepest_minimum_over_an_adatom_on_the_perfect_sheet_eV": {"r²SCAN+rVV10": 0.05, "HSE06+rVV10": 0.67, "rev-vdW-DF2": -0.39, "RPBE": -0.19}, "top_over_an_adatom_on_the_perfect_sheet_eV": {"r²SCAN+rVV10": 1.72, "HSE06+rVV10": 1.11, "rev-vdW-DF2": 1.9, "RPBE": 1.93}}, "agreement": {"barrier_from_above": "The 4 functionals span 1.20 eV (101% of r²SCAN+rVV10's value), and agree on the sign.", "binding_energy": "The 4 functionals span 2.30 eV (55% of r²SCAN+rVV10's value), and agree on the sign.", "top_over_the_free_atom": "The 4 functionals span 0.77 eV (31% of r²SCAN+rVV10's value), and agree on the sign."}, "rates": {"about": "log₁₀ of the passages a second of an atom at the upper landing, by Arrhenius's law with an assumed, and not calculated, attempt frequency of 10¹³ per second. It leaves out getting away on the far side, and the atom's leaving by easier ways.", "at_100_C": {"r²SCAN+rVV10": -3.1, "HSE06+rVV10": 6.0, "rev-vdW-DF2": -10.2, "RPBE": -7.8, "spread_in_decades": 16.2}, "at_400_C": {"r²SCAN+rVV10": 4.1, "HSE06+rVV10": 9.1, "rev-vdW-DF2": 0.1, "RPBE": 1.5, "spread_in_decades": 9.0}}, "landing_from_above": {"height_A": 0.94, "nearest_neighbours_A": {"S": [2.12, 2.12, 2.22], "Ti": [2.4, 2.56, 2.56]}, "guest_hirshfeld_moment_muB": 1.03, "guest_bader_charge_e": 0.21, "largest_move_of_a_sheet_atom_A": 0.2, "cell_moment_muB": {"r²SCAN+rVV10": 0.99, "HSE06+rVV10": 1.0, "rev-vdW-DF2": 0.88, "RPBE": 0.96}, "work_function_of_the_upper_face_eV": 5.6}, "landing_from_below": {"height_A": -1.58, "nearest_neighbours_A": {"S": [2.12, 2.12, 2.12], "Ti": [2.68, 2.68, 2.69]}, "guest_hirshfeld_moment_muB": 1.68, "guest_bader_charge_e": 0.45, "largest_move_of_a_sheet_atom_A": 0.27, "cell_moment_muB": {"r²SCAN+rVV10": 0.99, "HSE06+rVV10": 1.0, "rev-vdW-DF2": 0.25, "RPBE": 0.52}, "work_function_of_the_upper_face_eV": 5.67}, "deepest_minimum": {"height_A": -1.38, "nearest_neighbours_A": {"S": [2.08, 2.08, 2.08], "Ti": [2.54, 2.54, 2.55]}, "guest_hirshfeld_moment_muB": 0.0, "guest_bader_charge_e": 0.08, "largest_move_of_a_sheet_atom_A": 0.24, "cell_moment_muB": {"r²SCAN+rVV10": 0.0, "HSE06+rVV10": 1.0, "rev-vdW-DF2": 0.0, "RPBE": 0.0}, "about_the_moments": "On so coarse a k-mesh a hybrid can give a sheet with little or no gap a false moment.", "work_function_of_the_upper_face_eV": 5.64}, "top_of_the_path": {"height_A": 0.63, "nearest_neighbours_A": {"S": [2.4], "Ti": [2.43, 2.43, 3.01]}, "guest_hirshfeld_moment_muB": 1.84, "guest_bader_charge_e": 0.52, "largest_move_of_a_sheet_atom_A": 0.28, "cell_moment_muB": {"r²SCAN+rVV10": 1.0, "HSE06+rVV10": 1.0, "rev-vdW-DF2": 0.31, "RPBE": 0.8}, "work_function_of_the_upper_face_eV": 5.63, "energy_of_bending_the_sheet_alone_eV": 0.78}, "path": {"about": "From above to below, in r²SCAN+rVV10, without the finer mesh. Energies count from the landing from above, and the images' include the smearing's entropy.", "steps": [{"minimum_eV": 0.0, "height_A": 0.94, "nearest_neighbours_A": {"S": [2.12, 2.12, 2.22], "Ti": [2.4, 2.56, 2.56]}}, {"hop": "climbed", "top_eV": 1.19, "images_height_A": [0.94, 0.97, 1.02, 0.63, 0.29, 0.15, -0.54, -1.1, -1.38], "images_eV": [-0.01, 0.14, 0.61, 1.19, 0.97, 0.95, 0.6, -0.33, -0.49], "images_cell_moment_muB": [1.0, 1.0, 1.0, 1.0, 1.0, 1.0, 1.0, 0.0, 0.0]}, {"minimum_eV": -0.49, "height_A": -1.38, "nearest_neighbours_A": {"S": [2.08, 2.08, 2.08], "Ti": [2.54, 2.54, 2.55]}}, {"hop": "climbed", "top_eV": -0.4, "images_height_A": [-1.38, -1.43, -1.47, -1.52, -1.58], "images_eV": [-0.49, -0.48, -0.41, -0.4, -0.41], "images_cell_moment_muB": [0.0, 0.0, 0.9, 1.0, 1.0]}, {"minimum_eV": -0.41, "height_A": -1.58, "nearest_neighbours_A": {"S": [2.12, 2.12, 2.12], "Ti": [2.68, 2.68, 2.69]}}], "crosses_this_far_from_the_axis_A": 0.0, "higher_paths_tops_eV": [1.51, 1.71]}, "structures": {"about": "Cartesian positions in Å, from r²SCAN+rVV10, of the guest and of 24 of the sheet's atoms about its way.", "cell": [[13.645, 0.0, 0.0], [-6.822, 11.817, 0.0], [0.0, 0.0, 17.0]], "empty": ["Ti -1.99 1.11 -0.25", "S -1.68 -0.97 -1.39", "Ti -3.43 4.00 0.07", "S -1.72 2.87 1.35", "S -3.55 2.06 -1.51", "Ti -0.02 -2.27 -0.25", "S 1.62 -2.92 1.35", "S 0.01 -4.10 -1.51", "Ti 2.00 1.15 -0.21", "S 3.35 0.04 1.37", "S 1.65 -0.95 -1.35", "Ti 0.01 3.92 -0.02", "S 1.71 2.89 1.37", "S 0.00 1.90 -1.35", "S -1.72 4.93 -1.38", "Ti 3.41 -1.94 -0.01", "Ti 5.22 0.99 0.05", "Ti 3.46 4.02 0.05", "S 3.56 2.05 -1.51", "S 1.72 4.94 -1.39", "Ti -5.21 0.97 0.05", "S -3.34 0.03 1.36", "Ti -3.42 -1.97 0.00", "S -1.64 -2.91 1.36"], "landing_from_above": ["Co 0.00 1.96 1.03", "Ti -2.04 1.04 -0.21", "S -1.70 -0.98 -1.41", "Ti -3.45 3.93 0.07", "S -1.86 2.89 1.47", "S -3.56 2.08 -1.50", "Ti 0.00 -2.27 -0.26", "S 1.63 -2.91 1.33", "S 0.00 -4.08 -1.52", "Ti 2.04 1.03 -0.21", "S 3.40 -0.02 1.39", "S 1.70 -0.98 -1.41", "Ti 0.00 4.12 -0.02", "S 1.85 2.89 1.47", "S 0.00 1.88 -1.18", "S -1.72 4.94 -1.37", "Ti 3.42 -1.95 -0.01", "Ti 5.24 0.99 0.02", "Ti 3.45 3.93 0.07", "S 3.57 2.08 -1.50", "S 1.73 4.94 -1.37", "Ti -5.24 0.98 0.02", "S -3.40 -0.02 1.39", "Ti -3.41 -1.94 -0.01", "S -1.63 -2.91 1.33"], "landing_from_below": ["Co 0.00 0.00 -1.71", "Ti -1.97 1.14 -0.30", "S -1.83 -1.06 -1.51", "Ti -3.45 4.02 0.05", "S -1.71 2.84 1.34", "S -3.57 2.06 -1.54", "Ti 0.00 -2.29 -0.30", "S 1.61 -2.90 1.34", "S 0.00 -4.12 -1.54", "Ti 1.97 1.14 -0.30", "S 3.31 0.06 1.33", "S 1.83 -1.06 -1.51", "Ti 0.00 4.01 0.10", "S 1.71 2.84 1.34", "S 0.00 2.12 -1.52", "S -1.71 4.96 -1.35", "Ti 3.47 -2.00 0.09", "Ti 5.20 0.98 0.05", "Ti 3.45 4.02 0.05", "S 3.57 2.06 -1.54", "S 1.71 4.96 -1.35", "Ti -5.20 0.98 0.05", "S -3.31 0.06 1.33", "Ti -3.47 -2.01 0.09", "S -1.61 -2.90 1.34"], "deepest_minimum": ["Co 0.00 0.00 -1.50", "Ti -1.91 1.10 -0.23", "S -1.80 -1.04 -1.51", "Ti -3.42 4.01 0.06", "S -1.70 2.87 1.35", "S -3.52 2.03 -1.50", "Ti 0.00 -2.21 -0.22", "S 1.63 -2.90 1.35", "S 0.01 -4.07 -1.50", "Ti 1.91 1.10 -0.22", "S 3.33 0.04 1.35", "S 1.80 -1.04 -1.51", "Ti 0.00 3.92 -0.03", "S 1.70 2.87 1.35", "S 0.00 2.08 -1.51", "S -1.73 4.96 -1.37", "Ti 3.40 -1.96 -0.03", "Ti 5.17 0.96 0.06", "Ti 3.43 4.00 0.06", "S 3.53 2.03 -1.50", "S 1.74 4.96 -1.37", "Ti -5.18 0.96 0.06", "S -3.33 0.04 1.35", "Ti -3.40 -1.96 -0.03", "S -1.64 -2.90 1.35"], "top_of_the_path": ["Co 0.00 0.61 0.54", "Ti -2.15 1.19 -0.43", "S -1.57 -0.96 -1.16", "Ti -3.48 4.02 0.00", "S -1.64 2.74 1.26", "S -3.71 2.15 -1.67", "Ti 0.01 -2.35 0.02", "S 1.70 -2.93 1.52", "S 0.00 -4.09 -1.37", "Ti 2.15 1.18 -0.44", "S 3.39 0.11 1.30", "S 1.58 -0.97 -1.18", "Ti 0.00 3.97 -0.13", "S 1.64 2.74 1.25", "S 0.00 1.90 -1.49", "S -1.74 4.95 -1.43", "Ti 3.45 -1.98 0.10", "Ti 5.25 1.00 -0.02", "Ti 3.48 4.01 0.01", "S 3.70 2.15 -1.67", "S 1.74 4.95 -1.43", "Ti -5.26 1.00 -0.03", "S -3.40 0.11 1.30", "Ti -3.46 -1.97 0.10", "S -1.70 -2.93 1.51"]}, "run_times": ["relaxation with r²SCAN+rVV10 in our DFT code (3 atoms): 6 s on 8 vCPUs (AMD EPYC).", "starting structures, relaxed by the learned potential PET-MAD-S 1.6 (47 atoms): 35 s on 4 vCPUs (AMD EPYC).", "r²SCAN+rVV10 relaxations in our DFT code, with searches for lower electronic states, 32 runs (47 to 48 atoms): 149 to 1,426 s each on 16 vCPUs (AMD EPYC, Intel Xeon).", "a search for resting places and paths, by the learned potential PET-MAD-S 1.6 (48 atoms): 371 s on 8 vCPUs (Intel Xeon).", "r²SCAN+rVV10 climbing elastic band in our DFT code, with a search for lower electronic states at its top, 10 runs (48 atoms): 1,173 to 4,073 s each on 16 vCPUs (AMD EPYC).", "single points in our DFT code, with searches for lower electronic states, by r²SCAN+rVV10, rev-vdW-DF2, RPBE, 6 runs (1 to 48 atoms): 174 to 1,310 s each on 16 vCPUs (AMD EPYC).", "HSE06+rVV10 single point in our DFT code, started from r²SCAN+rVV10's, with searches for lower electronic states, 5 runs (1 to 48 atoms): 36 to 146 s each on one H200.", "single points in our DFT code, with searches for lower electronic states, by r²SCAN+rVV10 (47 atoms): 338 s on 16 vCPUs (AMD EPYC).", "HSE06+rVV10 single point in our DFT code, started from r²SCAN+rVV10's, with searches for lower electronic states (47 atoms): 1,443 s on 16 vCPUs (AMD EPYC).", "r²SCAN+rVV10 relaxation of the solid metal in our DFT code (2 atoms): 12 s on 8 vCPUs (AMD EPYC)."]}